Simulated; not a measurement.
{"formula": "TlAlOS", "space_group": "Pca2_1", "property": "spin–orbit splittings at the band edges", "method": {"name": "r²SCAN with spin–orbit coupling", "program": "dft", "known_error": "In our tests on 11 semiconductors with no atom heavier than tellurium, r²SCAN's split-off energies were typically 5% under the measured ones (in Carrier and Wei, arXiv:cond-mat/0403409), while its gaps are usually too narrow, and its spin splittings have had only one test against measurement (Sakano et al., arXiv:1205.3005)."}, "notes": ["The bands, and so the gap, were made self-consistent with spin–orbit coupling, with no atom moved.", "Coordinates of k are in the reciprocal axes of the conventional cell.", "The remaining notes are on the crystal's structure and ground state.", "The gap in r²SCAN+rVV10 is typically 20 to 30% too narrow, by our tests.", "With spin–orbit coupling a gap in r²SCAN+rVV10 is usually too narrow, so it needn't be nearer the real one than the gap without."], "structure": {"cell": {"a": 5.515, "b": 11.347, "c": 5.084}, "sites": [["Tl", "4a", 0.0059, 0.1242, 0], ["Al", "4a", 0.0899, 0.4313, 0.4292], ["O", "4a", 0.1308, 0.4751, 0.09], ["S", "4a", 0.0008, 0.2479, 0.4949]], "relaxed_in": "r²SCAN+rVV10", "starting_structure": "a calculated one from the Open Quantum Materials Database"}, "values": {"r²SCAN_gap_without_the_coupling_eV": 1.74, "r²SCAN_gap_with_the_coupling_eV": 1.55, "valence_top_at": "near k = (0, 0.46, 0.31)", "conduction_bottom_at": "near k = (0.23, 0.25, 0)", "valence_spin_splitting_meV": 0, "conduction_spin_splitting_meV": 59}, "ground_state": {"method": "r²SCAN+rVV10", "program": "dft", "energy_above_hull_meV_per_atom": 66, "magnetic_order": "none"}, "notes_on_the_results": {"notes": ["Without the coupling, neither edge is a threefold level that lies clear of the other bands, so no split-off energy is given.", "Spins at the valence edge: the band's two branches lie within 1 meV of each other. The edge is a valley away from the k-points at which time reversal makes them meet, so it has no linear coefficient.", "Spins at the conduction edge: the band's two branches lie 59 meV apart, with their spins roughly along [1 0 0]. The edge is a valley away from the k-points at which time reversal makes them meet, so it has no linear coefficient. Of such points the band comes nearest to the edge at Γ, 322 meV higher, near which its branches part by 2αk, with α of 0.42 eV Å along [1 0 0] and next to nothing across it.", "The remaining notes are on the crystal's structure and ground state.", "The crystal's relaxation began in space group P2_1 with 16 atoms in the primitive cell, and ended within 0.03 Å of the higher symmetry of space group Pca2_1."]}, "run_times": {"this_property": ["r²SCAN single point (16 atoms, 32 k-points): 20 s on 4 vCPUs (Intel Xeon).", "r²SCAN single point (16 atoms, 128 k-points): 18 s on 16 vCPUs (Intel Xeon).", "r²SCAN single point with band energies, 2 runs (16 atoms, 32 k-points): 16 s (bands at 90 k-points) and 18 s (bands at 64 k-points) on 16 vCPUs (Intel Xeon).", "r²SCAN single point with band energies (16 atoms, 32 k-points, bands at 27 k-points): 37 s on 4 vCPUs (Intel Xeon).", "r²SCAN+SOC single point with band energies (16 atoms, 32 k-points, with a search for the band edges over many further k-points): 2.3 min on 16 vCPUs (Intel Xeon).", "Together these used 54 vCPU-minutes."]}}